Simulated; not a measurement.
{"material": "amorphous Hf₆₈Zr₁₇Al₁₀Si₅ oxynitride with 20% N", "nominal_atomic_percent": {"Al": 3.61, "Hf": 24.52, "N": 12.79, "O": 51.15, "Si": 1.8, "Zr": 6.13}, "how_its_cells_were_made": "The learned potential PET-MAD-S 1.6 cooled 6 melts of about 98 atoms (starting temperature 4100 to 4500 K) at 91 to 98 K/ps, with its pressure corrected to DFT's, to 45% of their starting temperature, and then to 300 K in a few ps. VASP, in r²SCAN+rVV10 without spin, then relaxed each glass's atoms and volume at 0 K. Springs kept the hot anions from pairing. So fast a quench leaves more disorder than a real glass has, and the composition may really crystallise or unmix.", "cell": "Number 2 of 6. One cell's values scatter about the glass's.", "atoms_in_the_cell": {"Al": 4, "Hf": 23, "N": 12, "O": 50, "Si": 2, "Zr": 6}, "structure": {"method": "A learned potential's quench, last relaxed in r²SCAN+rVV10 by our DFT code.", "cubic_cell_side_angstrom": 10.694, "positions_angstrom": {"Al": [[1.55, 5.67, 4.29], [2.74, 4.52, 7.19], [5.72, 2.48, 3.31], [9.49, 1.65, 6.23]], "Hf": [[5.3, 8.51, 8.06], [2.43, 6.61, 9.14], [7.62, 4.8, 1.43], [1.19, 2.77, 4.71], [8.14, 8.0, 1.21], [4.18, 1.36, 8.14], [3.15, 10.3, 5.69], [3.27, 4.28, 1.44], [7.0, 4.38, 5.89], [0.9, 1.07, 8.92], [1.21, 8.29, 1.92], [7.78, 7.42, 4.62], [2.7, 0.88, 2.8], [5.83, 9.63, 2.97], [4.72, 1.59, 0.45], [10.15, 5.1, 6.85], [10.48, 8.37, 9.61], [9.97, 10.21, 3.97], [3.04, 9.81, 10.28], [6.85, 10.35, 10.06], [8.4, 1.79, 1.33], [0.05, 4.59, 10.09], [4.78, 7.25, 0.71]], "N": [[9.53, 3.68, 1.28], [3.54, 5.73, 10.64], [0.99, 10.01, 10.02], [1.3, 2.39, 2.59], [6.25, 8.84, 0.87], [8.33, 8.77, 9.77], [7.7, 2.39, 6.45], [4.2, 2.42, 2.28], [4.9, 10.28, 9.29], [6.98, 10.12, 7.82], [8.6, 5.59, 5.67], [6.65, 4.57, 7.85]], "O": [[5.44, 5.32, 1.73], [0.79, 6.27, 5.86], [7.98, 8.99, 3.0], [4.81, 0.73, 6.37], [4.99, 7.68, 2.85], [7.71, 6.43, 2.74], [7.32, 7.63, 7.48], [6.1, 6.32, 5.24], [3.76, 10.68, 1.28], [6.48, 9.1, 4.93], [2.32, 4.34, 5.51], [10.61, 1.24, 4.83], [9.2, 4.2, 8.75], [5.88, 2.03, 9.21], [6.94, 4.22, 10.34], [0.76, 6.68, 10.37], [2.98, 8.28, 1.04], [10.1, 8.42, 1.09], [8.73, 0.07, 5.52], [3.0, 1.21, 9.86], [9.58, 8.32, 4.93], [3.83, 8.07, 9.45], [3.92, 10.07, 3.84], [1.12, 10.06, 2.8], [3.82, 3.32, 7.86], [6.21, 0.87, 3.87], [7.15, 3.04, 2.38], [1.37, 8.06, 8.15], [9.72, 9.14, 7.64], [1.26, 9.6, 5.42], [3.77, 5.84, 7.79], [2.31, 0.68, 7.44], [6.49, 0.79, 1.12], [1.26, 4.62, 1.16], [4.14, 3.38, 10.56], [3.09, 5.33, 3.27], [10.54, 3.23, 6.25], [9.89, 1.3, 7.92], [2.67, 1.44, 4.75], [9.74, 6.6, 8.26], [1.21, 7.15, 3.42], [9.27, 0.55, 2.43], [8.32, 1.26, 10.1], [8.56, 6.18, 0.2], [0.7, 2.79, 9.88], [0.32, 4.48, 3.65], [4.02, 8.76, 6.67], [1.34, 4.93, 8.3], [5.92, 6.67, 9.59], [5.64, 3.88, 4.39]], "Si": [[0.32, 3.7, 2.17], [8.16, 8.95, 8.05]], "Zr": [[0.36, 8.19, 6.38], [7.8, 6.01, 8.9], [6.79, 0.32, 5.83], [7.77, 2.65, 8.55], [5.0, 4.63, 9.22], [5.01, 5.83, 3.67]]}}, "density": {"method": "The volume that VASP's r²SCAN+rVV10 gave after the learned potential's quench.", "known_error": "It was 4% from the measured density (root mean square) in 45 oxide glasses and dense films.", "g_per_cm3": 7.85}, "thermal_conductivity": {"method": "Calculated by the harmonic theory of Allen and Feldman, in r²SCAN+rVV10 without spin, by our plane-wave PAW DFT code. That relaxed the cell's atoms again at its volume, to 0.003 eV/Å, and found its force constants by perturbation theory, at 500 eV and Γ. They were interpolated to 4×4×4 wavevectors, with the long-ranged forces of the Born charges. A mode's diffusivity sums its couplings to the others by the heat flux, and we gave that sum's delta function a Gaussian's standard deviation of 1.2 meV, which is four spacings of the lower half of the modes. The modes have Bose–Einstein statistics, and the structure is frozen at every temperature. Anharmonicity, the long free paths of sound waves, any electrons' heat and a film's interfaces are left out.", "known_error": "It usually reads low, and it failed its check on films. For about 55 bulk oxide glasses at room temperature, it gave a median 0.8 of the measured value, and 0.65 to 1.1 for eight in ten. About a quarter of those were measured as diffusivities, which we multiplied by our own heat capacities. For 19 oxide and nitride films the median was 0.8 too, but that range was 0.5 to 1.6, and it predicted the changes between one laboratory's films no better than assuming none. In–Zn and In–Ga–Zn oxides read 0.45 to 0.75, and no oxide of Hf or Zr could be checked. Other temperatures are nearly unchecked, and the cold values can be much lower still, as Si₃N₄'s was at 100 K.", "cautions": ["Some of these results are doubtful; see the notes after them."], "at_300_k_w_per_m_k": 0.779, "along_x_y_and_z_at_300_k_w_per_m_k": [0.767, 0.796, 0.774], "by_temperature_w_per_m_k": {"100 K": 0.38, "150 K": 0.522, "200 K": 0.634, "250 K": 0.718, "300 K": 0.779, "400 K": 0.858, "500 K": 0.903, "600 K": 0.931}, "notes_on_the_results": {"cautions": ["In this cell, some interpolated modes away from Γ are imaginary, and are left out."]}}, "dielectric_response": {"method": "Perturbation theory in r²SCAN+rVV10 by our DFT code, on a shifted 2×2×2 mesh, with the ions' part from the harmonic modes at Γ. One soft mode can dominate that part in a cell.", "known_error": "These weren't themselves checked against measurements. In 356 oxide cells both constants were a median 2% above those of a method in VASP, whose static constant erred by about 25% against measured oxides. That one was 1.6 to 1.8 times too high for five of nine films with much La or Zr, and only 0.4 to 0.6 of the four highest measured constants, those of Nb₂O₅, SrTa₂O₆, LaLuO₃ and a bismuth borate.", "electronic_dielectric_constant": 4.65, "static_dielectric_constant": 20.7, "mean_born_charges_e": {"Al": 3.08, "Hf": 4.8, "N": -2.97, "O": -2.47, "Si": 3.15, "Zr": 4.98}}, "run_times": ["r²SCAN+rVV10 relaxation, perturbation theory with a field and Allen–Feldman sums in our DFT code (97 atoms): 725 s on 16 vCPUs (AMD EPYC)."]}